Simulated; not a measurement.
{"formula": "RbNaTcF6", "space_group": "P-31c", "property": "orbital make-up of the electronic states", "method": {"name": "r²SCAN, with Löwdin's projections of the states", "program": "our DFT code", "known_error": "In our tests on 61 crystals, our DFT code and VASP agreed within 0.05 eV on a centre and 1 point on a share nine times in ten, but another choice of orbitals often changes a share by 10 to 60% of itself, and typically moves a centre by 0.1 eV, or by 0.3 for an early metal's d and 0.7 for a metal's p."}, "notes": ["Our DFT code projects the states on free atoms' orbitals, made orthogonal by Löwdin's method, and our own script averages over energy, so counts and shares are approximate.", "A shell's centre is the mean energy of the middle 80% of its filled states, over all its element's atoms, and its marks are the means around their 10% and 90% points. Its count includes its share of the bonds, so a formally empty shell has one too.", "What a shell has below the lowest energy that is counted, as in the 2s bands of N, O and F, is left out, so its count can be short.", "Energies are from the valence-band top, and states are counted down to −12 eV, or −17 for Rb 4p. A shell may have gaps between its marks, so its centre is a mean and needn't be a level. Weight in a distant band can pull a mark far out, and the centre too.", "The shares of the highest filled and the lowest empty state are means over any states that are degenerate with them. Those within 0.3 eV can differ, since a flatter band nearby can outweigh that state.", "The rest of the states lies in shells that aren't named, such as most elements' outer s, or in no orbital, as between the atoms. Most metals' empty p shells aren't projected on, so their neighbours' counts and shares take in part of that weight.", "These states are calculated without spin–orbit coupling, which would split Rb 4p.", "The remaining notes are on the crystal's structure and ground state.", "r²SCAN can choose the wrong magnetic order, or give one to a crystal that really has none."], "caution": "The crystal's structure or ground state is in some doubt; see the notes after the results.", "values": {"filled_shells": {"Rb 4p": {"electrons_per_atom": 6.0, "centre_eV": -8.79, "lower_mark_eV": -8.8, "upper_mark_eV": -8.5}, "Tc 4d": {"electrons_per_atom": 4.5, "centre_eV": -3.21, "lower_mark_eV": -6.0, "upper_mark_eV": 0.0}, "F 2p": {"electrons_per_atom": 5.6, "centre_eV": -3.95, "lower_mark_eV": -5.7, "upper_mark_eV": -2.9}}, "shares_within_0.3_eV_of_the_valence_band_top_percent": {"Tc 4d": 65, "F 2p": 33, "the rest": 2}, "shares_within_0.3_eV_of_the_conduction_band_bottom_percent": {"Tc 4d": 82, "F 2p": 17, "the rest": 1}, "shares_of_the_highest_filled_state_percent": {"Tc 4d": 64, "F 2p": 35, "the rest": 1}, "shares_of_the_lowest_empty_state_percent": {"Tc 4d": 82, "F 2p": 15, "the rest": 3}, "other_spins_edge_below_the_valence_band_top_eV": 2.82, "other_spins_edge_above_the_conduction_band_bottom_eV": 1.38, "top_and_bottom_have_opposite_spins": true}, "structure": {"cell": {"a": 5.723, "c": 11.708}, "sites": [["Rb", "2b", 0, 0, 0], ["Na", "2c", "1/3", "2/3", 0.25], ["Tc", "2d", "2/3", "1/3", 0.25], ["F", "12i", 0.0462, 0.3934, 0.6562]], "relaxed_in": "r²SCAN", "starting_structure": "a calculated one from the Alexandria database"}, "ground_state": {"method": "r²SCAN", "program": "our DFT code", "energy_above_hull_meV_per_atom": 24, "magnetic_order": "ferromagnetic", "kind_of_order_is_decided_in_this_method": false}, "notes_on_the_results": {"notes": ["The highest energy at which Rb 4p holds most of the states is −8.73 eV, and the next band begins 2.55 eV above that.", "The remaining notes are on the crystal's structure and ground state.", "The magnetic order is undecided, since the lowest states are too close to rank with confidence.", "Without a U, the gap in r²SCAN of a compound with moments on an open d shell can be several times too narrow."]}, "run_times": {"this_property": ["Our DFT code, r²SCAN single point with density of states (18 atoms, 75 k-points, 605-point k-mesh for the density of states, spin-polarised): 41 s on 16 vCPUs (Intel Xeon)."]}}